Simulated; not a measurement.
{"formula": "CsEr2Ag3Te5", "space_group": "Cmcm", "property": "band gap", "method": {"name": "HSE06, without phonons or spin–orbit coupling, but for the values that name the coupling", "program": "our DFT code", "known_error": "In our tests on 80 compounds of Cu or Ag, HSE06 missed the measured gap by 0.35 eV on average, and was usually too narrow."}, "notes": ["Real 4f levels can lie within the gap, and absorb light below it.", "Coordinates of k are in the reciprocal axes of the conventional cell.", "The remaining notes are on the crystal's structure and ground state.", "Er is calculated as trivalent, with its 4f electrons held in the core, so their moment and levels are left out. Its PAW file is pslibrary's, regenerated with an added f projector that was set by agreement with VASP.", "The ground state's values with spin–orbit coupling are our DFT code's without it, plus the changes that VASP finds in r²SCAN, since our DFT code can't add it with our PAW files that hold 4f electrons in the core."], "caution": "The crystal's structure or ground state is in some doubt; see the notes after the results.", "structure": {"cell": {"a": 4.497, "b": 16.239, "c": 18.397}, "sites": [["Cs", "4c", 0, 0.0558, 0.25], ["Ag", "4c", 0, 0.3403, 0.25], ["Ag", "8f", 0, 0.4194, 0.5355], ["Er", "8f", 0, 0.1935, 0.5947], ["Te", "4c", 0, 0.7425, 0.25], ["Te", "8f", 0, 0.1774, 0.0706], ["Te", "8f", 0, 0.4334, 0.1187]], "relaxed_in": "r²SCAN+rVV10", "starting_structure": "a measured one from the Crystallography Open Database"}, "values": {"band_gap_eV": 1.67, "gap_type": "indirect", "valence_top_at": "Γ", "conduction_bottom_at": "zone-boundary point k = (0, 1, 0)", "least_direct_gap_eV": 1.78, "least_direct_gap_at": "Γ", "band_gap_with_spin_orbit_eV": 1.48, "least_direct_gap_with_spin_orbit_eV": 1.59}, "ground_state": {"method": "r²SCAN+rVV10", "program": "our DFT code", "energy_above_hull_meV_per_atom": 0, "band_gap_eV": 1.31, "band_gap_with_spin_orbit_eV": 1.12, "magnetic_order_without_4f_moments": "none"}, "notes_on_the_results": {"notes": ["The gap with spin–orbit coupling is HSE06's, less the 0.19 eV that the coupling takes from the gap in VASP's r²SCAN on this structure. That is only an estimate, and may be too wide, since VASP's band edges weren't searched for. The least direct gap with it is estimated in the same way. The coupling can't be added in our DFT code, since our PAW files with 4f electrons in the core are only scalar-relativistic.", "The remaining notes are on the crystal's structure and ground state.", "The ground state's band edges weren't searched for again with spin–orbit coupling, so its gap with that may be too wide."]}, "run_times": {"this_property": ["Our DFT code, HSE06 single point with band energies (22 atoms, 24 k-points, bands at 4 k-points): 6.6 min on 32 vCPUs (AMD EPYC)."]}}